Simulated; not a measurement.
{"formula": "VRuIrPt", "space_group": "Pmmm", "property": "Mössbauer parameters", "of": {"nucleus": "193Ir"}, "method": {"name": "r²SCAN", "program": "dft", "known_error": "These runs use's own PAW data, which differ from the ground state's."}, "notes": ["Spin–orbit coupling is left out, which can move the gradients at and beside Ir and Pt. In our tests it moved some heavy elements' by next to nothing, and Bi's in Bi₂Se₃ by over half."], "values": {"sites": {"Ir": {"isomer_shift_mm_per_s": 0.8, "quadrupole_splitting_mm_per_s": 0.81, "Vzz_1e21_V_per_m2": 5.03, "asymmetry": 0.54, "Vzz_axis": "along a"}}}, "structure": {"cell": {"a": 3.762, "b": 3.817, "c": 3.866}, "sites": [["V", "1a", 0, 0, 0], ["Ru", "1f", 0.5, 0.5, 0], ["Ir", "1d", 0.5, 0, 0.5], ["Pt", "1g", 0, 0.5, 0.5]], "relaxed_in": "r²SCAN", "starting_structure": "a calculated one from the Alexandria database"}, "ground_state": {"method": "r²SCAN", "program": "dft", "energy_above_hull_meV_per_atom": 13, "magnetic_order": "none"}, "notes_on_the_results": {"notes": ["The parameters are for atoms at rest. Velocities are for the γ ray of 73 keV. The splitting has the sign of eQVzz, for the ground level's tabulated quadrupole moment Q of +751 mb (Stone, IAEA, INDC(NDS)-0833, 2021).", "By Löwdin's projections in the DFT code, Ir's d orbitals hold 7.90 electrons, and dxy + dx²−y² − (dxz + dyz)/2 − dz² is −0.02, with z along the axis of Vzz. These counts move charge from anions to cations, so they compare only between sites with like neighbours, and to about 0.03 electron. A positive imbalance makes Vzz more positive, but uneven p orbitals, which aren't counted, often outweigh it.", "The isomer shift is against Ir metal, from the density at the nucleus by a straight line that is fitted to the measured shifts of 7 sites. So few sites make the known error itself unsure, and five of them are complex ions, which we calculated in salts of our own choice."]}, "run_times": {"this_property": ["r²SCAN single point with electric field gradients (4 atoms, 17,640 k-points): 2.3 min on 4 vCPUs (Intel Xeon).", "r²SCAN single point with electric field gradients on a coarser k-mesh as a check (4 atoms, 6,750 k-points): 1.9 min on 4 vCPUs (Intel Xeon).", "r²SCAN single point (4 atoms, 3,744 k-points): 30 s on 4 vCPUs (AMD EPYC).", "Together these used 19 vCPU-minutes."]}}